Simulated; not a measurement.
{"formula": "EuGe2I6", "space_group": "C2/m", "property": "Mössbauer parameters", "of": {"nucleus": "151Eu"}, "method": {"name": "r²SCAN+rVV10", "program": "dft", "known_error": "In our tests its isomer shifts missed 26 measured ones by 1.3 mm/s on average, of a range of 14."}, "notes": ["The parameters are for atoms at rest. Velocities are for the γ ray of 21.54 keV. The coupling is eQVzz, for the ground level's tabulated quadrupole moment Q of +903 mb (Stone, IAEA, INDC(NDS)-0833, 2021).", "The isomer shift is against EuF₃, from the density at the nucleus by a straight line that is fitted to the measured shifts of 26 sites. It spreads the shifts of Eu(II) about half as widely again as they are measured. For Eu(III) it has held only in oxides and a fluoride. Beside Cl and Br, r²SCAN left that ion partly divalent, and its shift 4 mm/s too low. We haven't compared this nucleus's calculated couplings with measured ones.", "Spin–orbit coupling is left out, which can move the gradients at and beside Eu and I. In our tests it moved some heavy elements' by next to nothing, and Bi's in Bi₂Se₃ by over half.", "The gradients are those of the magnetic state, whose order, uneven filling of the orbitals or slight distortion can give a site a gradient or an asymmetry that the structure's symmetry forbids.", "The remaining notes are on the crystal's structure and ground state.", "r²SCAN can make the volume of a compound of divalent Eu 5% too small.", "r²SCAN puts europium's filled 4f states too high, so the real gap may be much wider than r²SCAN's.", "The ground state's two gaps alone don't show whether spin–orbit coupling has inverted the bands.", "With spin–orbit coupling a gap in r²SCAN+rVV10 is usually too narrow, unless the bands are inverted, so it needn't be nearer the real one than the gap without.", "r²SCAN+rVV10 can choose the wrong magnetic order, or give one to a crystal that really has none."], "caution": "The crystal's structure or ground state is in some doubt; see the notes after the results.", "values": {"sites": {"Eu": {"isomer_shift_mm_per_s": -12.7, "quadrupole_coupling_mm_per_s": -4.68, "Vzz_1e21_V_per_m2": -3.72, "asymmetry": 0.6, "Vzz_axis": "at 46° to its shortest bond (to I)"}}}, "structure": {"cell": {"a": 18.599, "b": 4.348, "c": 8.746, "beta": 101.82}, "sites": [["Eu", "2a", 0, 0, 0], ["Ge", "4i", 0.33, 0, 0.66], ["I", "4i", 0.1766, 0, 0.1026], ["I", "4i", 0.1671, 0, 0.5792], ["I", "4i", 0.4978, 0, 0.732]], "relaxed_in": "r²SCAN+rVV10", "starting_structure": "a guess, made by putting other elements into another crystal's structure, and relaxing or resizing it with learned potentials"}, "ground_state": {"method": "r²SCAN+rVV10", "program": "dft", "energy_above_hull_meV_per_atom": 17, "magnetic_order": "ferromagnetic", "kind_of_order_is_decided_in_this_method": false}, "notes_on_the_results": {"notes": ["No hyperfine field is given, since in our tests at Eu and Gd its contact part was 3 to 8 times the whole measured field.", "The remaining notes are on the crystal's structure and ground state.", "The magnetic order is undecided, since the lowest states are too close to rank with confidence."]}, "run_times": {"this_property": ["r²SCAN+rVV10 single point with electric field gradients (9 atoms, 120 k-points, spin-polarised): 58 s on 16 vCPUs (Intel Xeon)."]}}